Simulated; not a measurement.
{"formula": "Ca3Au3In", "space_group": "Pnma", "property": "surface energy and work function", "of": {"face": "(0 0 1)", "termination": "half a plane of Ca, with Au at 0.67 Å beneath it as cut"}, "method": {"name": "r²SCAN on a slab", "program": "dft", "known_error": "In our r²SCAN tests, work functions were 0.2 eV too low on average and up to 0.7 (37 faces of 16 crystals), and five elements' mean surface energies within 21% of measurement; compounds' are untested."}, "notes": ["The surface stress is rough: in our test on one face of a metal, it went from 0.8 to 1.9 N/m with the mesh and the thickness.", "The cut leaves half of one plane on each side, and a face that ends in a whole plane can have very different values.", "The cut breaks 15.7 Ca–Au (3.03 to 3.22 Å), 10.5 Ca–Ca (3.75 to 3.86 Å), 5.2 Au–In (2.90 Å) and 5.2 Ca–In (3.38 to 3.59 Å) bonds per nm², for the two new faces together.", "The slab is bare and stoichiometric. A learned potential (PET-OMat) chose its cut and starting positions, from which r²SCAN relaxed it. A reconstruction may have been missed, and no other thickness was tried.", "The values leave out spin–orbit coupling."], "structure": {"cell": {"a": 16.658, "b": 4.577, "c": 8.961}, "sites": [["Ca", "4c", 0.0563, 0.25, 0.2495], ["Ca", "4c", 0.1333, 0.25, 0.8686], ["Ca", "4c", 0.3441, 0.25, 0.0245], ["Au", "4c", 0.0298, 0.25, 0.5845], ["Au", "4c", 0.2385, 0.25, 0.3254], ["Au", "4c", 0.452, 0.25, 0.532], ["In", "4c", 0.2923, 0.25, 0.6351]], "relaxed_in": "r²SCAN", "starting_structure": "a calculated one from the Materials Project", "slab": {"atoms": 56, "thickness_A": 17.9, "surface_cell": {"a": 4.58, "b": 16.66, "gamma": 90.0}}}, "values": {"surface_energy_J_per_m2": 0.86, "work_function_eV": 3.05, "tensile_surface_stress_averaged_over_directions_N_per_m": 0.4, "outer_atoms_move_out_from_slab_middle_A": {"Ca": 0.04}}, "ground_state": {"method": "r²SCAN", "program": "dft", "energy_above_hull_meV_per_atom": 0, "magnetic_order": "none"}, "notes_on_the_results": {"notes": ["Another cut of this face gives 0.85 J/m²."]}, "run_times": {"this_property": ["The learned potential PET-OMat, first guess at the structure, which DFT may not use (28 atoms): 8 s on 4 vCPUs (AMD EPYC).", "The learned potential PET-OMat, screening and relaxations of candidate slabs, 4 runs: from 69 s (at most 112 atoms, 1 face) to 5.7 min (at most 112 atoms, 12 faces) on 16 vCPUs (AMD EPYC), summing to 10 min.", "r²SCAN relaxation in a fixed cell, 8 runs (cell with vacuum): from 58 s (28 atoms, 40 k-points, 4 steps) to 3.7 min (56 atoms, 16 k-points, 5 steps) on 16 vCPUs (AMD EPYC), summing to 16 min.", "r²SCAN single point, 11 runs: from 65 s (28 atoms, 84 k-points, cell with vacuum) to 2.5 min (56 atoms, 48 k-points, cell with vacuum) on 16 vCPUs (AMD EPYC), summing to 19 min.", "Together these used 12 vCPU-hours.", "These runs were for 8 cuts of its faces together."]}}